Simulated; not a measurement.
{"formula": "Fe4GaAl3", "space_group": "Pmmm", "property": "altermagnetism and spin splitting", "method": {"name": "r²SCAN", "program": "dft", "known_error": "Its classing of a given order agreed with a second analysis for all 137 antiferromagnets in our tests, so it is as sure as the calculated order and structure."}, "notes": ["These values belong to the calculated collinear order, which may well not be the real one, and another order would have others.", "The remaining notes are on the crystal's structure and ground state.", "r²SCAN can give a metal moments that are too large, or that the real one lacks, and can choose the wrong order."], "caution": "The crystal's structure or ground state is in some doubt; see the notes after the results.", "structure": {"cell": {"a": 3.732, "b": 3.7, "c": 7.403}, "sites": [["Fe", "1a", 0, 0, 0], ["Fe", "1c", 0, 0, 0.5], ["Fe", "2r", 0, 0.5, 0.2508], ["Ga", "1f", 0.5, 0.5, 0], ["Al", "1h", 0.5, 0.5, 0.5], ["Al", "2s", 0.5, 0, 0.2485]], "relaxed_in": "r²SCAN", "starting_structure": "a calculated one from the Alexandria database"}, "values": {"is_altermagnet": false, "largest_spin_moment_within_a_sphere_μB": 2.51}, "ground_state": {"method": "r²SCAN", "program": "dft", "energy_above_hull_meV_per_atom": 0, "magnetic_order": "antiferromagnetic"}, "notes_on_the_results": {"notes": ["In the calculated order, spins are parallel out to 3.70 Å, and opposed in all of the Fe1–Fe1 pairs at 3.73 Å and in all of the Fe2–Fe2 pairs at 3.73 Å. An element's sites are numbered as they come in the structure. The real crystal's pattern can be another.", "It isn't an altermagnet, since a translation takes one spin's atoms to the other's, which makes the two spins' bands the same at every k-point. None of the orders that were searched is one.", "The remaining notes are on the crystal's structure and ground state.", "The crystal's relaxation moved far from the starting structure."]}}